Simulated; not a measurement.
{"formula": "C18H22N4O8", "space_group": "P-1", "property": "orbital make-up of the electronic states", "method": {"name": "r²SCAN+rVV10, with Löwdin's projections of the states", "program": "our DFT code", "known_error": "In our tests on 61 crystals, our DFT code and VASP agreed within 0.05 eV on a centre and 1 point on a share nine times in ten, but another choice of orbitals often changes a share by 10 to 60% of itself, and typically moves a centre by 0.1 eV, or by 0.3 for an early metal's d and 0.7 for a metal's p."}, "notes": ["Our DFT code projects the states on free atoms' orbitals, made orthogonal by Löwdin's method, and our own script averages over energy, so counts and shares are approximate.", "A shell's centre is the mean energy of the middle 80% of its filled states, over all its element's atoms, and its marks are the means around their 10% and 90% points. Its count includes its share of the bonds, so a formally empty shell has one too.", "What a shell has below the lowest energy that is counted, as in the 2s bands of N, O and F, is left out, so its count can be short.", "Energies are from the valence-band top, and states are counted down to −12 eV. A shell may have gaps between its marks, so its centre is a mean and needn't be a level. Weight in a distant band can pull a mark far out, and the centre too.", "The shares of the highest filled and the lowest empty state are means over any states that are degenerate with them. Those within 0.3 eV can differ, since a flatter band nearby can outweigh that state.", "The rest of the states lies in shells that aren't named, such as most elements' outer s, or in no orbital, as between the atoms.", "The remaining notes are on the crystal's structure and ground state.", "In a crystal of molecules, the gap in r²SCAN+rVV10 was typically 35 to 45% narrower than by G₀W₀ in our tests."], "values": {"filled_shells": {"C 2p": {"electrons_per_atom": 2.6, "centre_eV": -5.16, "lower_mark_eV": -9.6, "upper_mark_eV": -1.0}, "H 1s": {"electrons_per_atom": 0.6, "centre_eV": -6.85, "lower_mark_eV": -9.9, "upper_mark_eV": -3.6}, "O 2p": {"electrons_per_atom": 4.7, "centre_eV": -4.0, "lower_mark_eV": -8.4, "upper_mark_eV": -1.2}, "N 2p": {"electrons_per_atom": 3.2, "centre_eV": -6.35, "lower_mark_eV": -9.9, "upper_mark_eV": -1.4}}, "shares_within_0.3_eV_of_the_valence_band_top_percent": {"C 2p": 68, "O 2p": 27, "N 2p": 5, "the rest": 1}, "shares_within_0.3_eV_of_the_conduction_band_bottom_percent": {"N 2p": 42, "C 2p": 31, "O 2p": 23, "H 1s": 1, "the rest": 3}, "shares_of_the_highest_filled_state_percent": {"C 2p": 66, "O 2p": 27, "N 2p": 6, "the rest": 1}, "shares_of_the_lowest_empty_state_percent": {"N 2p": 40, "C 2p": 34, "O 2p": 21, "H 1s": 1, "the rest": 4}}, "structure": {"cell": {"a": 6.195, "b": 7.05, "c": 10.908, "alpha": 98.1, "beta": 95.22, "gamma": 103.58}, "sites": [["C", "2i", 0.0082, 0.4175, 0.1752], ["C", "2i", 0.0253, 0.3475, 0.2957], ["C", "2i", 0.0293, 0.9365, 0.1103], ["C", "2i", 0.0845, 0.2425, 0.5321], ["C", "2i", 0.1306, 0.7671, 0.5244], ["C", "2i", 0.1591, 0.7157, 0.6412], ["C", "2i", 0.179, 0.1065, 0.9564], ["C", "2i", 0.2383, 0.3503, 0.352], ["C", "2i", 0.2689, 0.2962, 0.4678], ["H", "2i", 0.0575, 0.8904, 0.1997], ["H", "2i", 0.1931, 0.5721, 0.9787], ["H", "2i", 0.2649, 0.1992, 0.6749], ["H", "2i", 0.2709, 0.8132, 0.4735], ["H", "2i", 0.3264, 0.1887, 0.9236], ["H", "2i", 0.327, 0.7208, 0.6822], ["H", "2i", 0.3315, 0.7078, 0.8733], ["H", "2i", 0.3807, 0.3976, 0.3029], ["H", "2i", 0.4346, 0.3009, 0.5113], ["H", "2i", 0.3755, 0.6901, 0.2324], ["H", "2i", 0.4578, 0.9176, 0.2365], ["O", "2i", 0.107, 0.2022, 0.6483], ["O", "2i", 0.1816, 0.5084, 0.1357], ["O", "2i", 0.4074, 0.081, 0.1291], ["O", "2i", 0.4837, 0.8102, 0.2788], ["N", "2i", 0.1913, 0.6162, 0.8932], ["N", "2i", 0.2103, 0.0427, 0.0668]], "relaxed_in": "r²SCAN+rVV10", "starting_structure": "a measured one from the Crystallography Open Database"}, "ground_state": {"method": "r²SCAN+rVV10", "program": "our DFT code", "energy_above_hull_meV_per_atom": 232, "magnetic_order": "none"}, "notes_on_the_results": {"notes": ["The remaining notes are on the crystal's structure and ground state.", "Its volume ends 8% smaller than in the measured structure from which it began. The calculation leaves out thermal and zero-point expansion."]}, "run_times": {"this_property": ["Our DFT code, r²SCAN+rVV10 single point with density of states (52 atoms, 60 k-points, 480-point k-mesh for the density of states): 1.8 min on 16 vCPUs (AMD EPYC)."]}}